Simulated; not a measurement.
{"formula": "LaMn4Al8", "space_group": "I4/mmm", "property": "magnetocrystalline anisotropy and orbital moments", "method": {"name": "r²SCAN with spin–orbit coupling, in the projected form, by second variation, summed by tetrahedra, without the spins' canting", "program": "dft", "known_error": "On 20 ferromagnetic metals in our tests, given their measured structures and orders, it had the measured easy direction for 16 and the anisotropy constant within a factor of two for 10, but another order can reverse its sign. r²SCAN has no unique form for spins that can tilt. On 60 random magnets with small cells, in the DFT code but with smearing, older PAW data and coarser k-meshes, the spin–orbit part in its multicollinear form, which we trust less, differed from the projected form's by a median of 21%, and had the other sign for 6."}, "notes": ["The anisotropy is for 0 K, and includes the dipolar energy. We haven't tested the orbital moments against measurements.", "The remaining notes are on the crystal's structure and ground state.", "A non-collinear magnetic order, of which none was calculated, may be lower.", "r²SCAN can give a metal moments that are too large, or that the real one lacks, and can choose the wrong order."], "caution": "The crystal's structure or ground state is in some doubt; see the notes after the results.", "structure": {"cell": {"a": 9.046, "c": 5.141}, "sites": [["La", "2a", 0, 0, 0], ["Mn", "8f", 0.25, 0.25, 0.25], ["Al", "8i", 0.3462, 0, 0], ["Al", "8j", 0.2736, 0.5, 0]], "relaxed_in": "r²SCAN", "starting_structure": "a calculated one from the Materials Project"}, "values": {"anisotropy_constant_MJ_per_m3": -0.29, "anisotropy_energy_meV_per_magnetic_atom": -0.094, "easy_plane_at_right_angles_to": "c", "direction_is_clear_of_the_k_point_error": true, "orbital_moments_μB": {"spins along c": {"Mn": 0.02}, "spins along a": {"Mn": 0.013}}}, "ground_state": {"method": "r²SCAN", "program": "dft", "energy_above_hull_meV_per_atom": 17, "magnetic_order": "antiferromagnetic"}, "notes_on_the_results": {"notes": ["In the calculated order, spins are opposed in all of the Mn–Mn pairs at 2.57 Å. The real crystal's pattern can be another.", "Spin–orbit coupling is added to the collinear state by second variation. In r²SCAN the spin moments within atomic spheres are Mn ±2.97 μB.", "The spins lie in the plane at right angles to c. Along c they cost 0.094 meV per magnetic atom more, so K = −0.285 MJ/m³, to within about 0.008 from the k-points and how they are summed.", "In meV per magnetic atom, the energy along a less that along c is made of −0.029 from spin–orbit coupling in second variation with smearing, +0.003 from removing the smearing and −0.067 from the dipolar fields between the atoms (without a sample's shape). Half the change in each element's spin–orbit energy is La −0.033, Mn +0.004, Al −0.001. That splits what two elements cause together equally between them, and would add up to the first part if second order were exact.", "Orbital moments are means over a site's atoms, projected on orthogonalised (Löwdin) atomic orbitals, in second variation, and positive where parallel to the atom's spin.", "The dipolar part is summed over the spin density of the run without spin–orbit coupling. It leaves out each atom's field on itself, taking an atom to be all the points that lie nearest to it. With touching spheres as the atoms, it would be −0.066 meV per magnetic atom, in place of −0.067.", "In its projected form, r²SCAN sees the spin density only along the direction that is being tested, so a tilt of the spins away from that direction has no exchange field. Symmetry lets the spins cant when they lie along some of these directions. The projected form leaves out the energy of that canting, which can exceed the whole anisotropy, and reverse its sign.", "The finest k-mesh has 864 points. The directions' energies are summed on it by tetrahedra, which have no smearing but converge more slowly with the k-mesh. The density, the spin and orbital moments and the elements' shares have a Gaussian smearing of 0.1 eV. The PAW data and the cutoff, of 528 eV, are the defaults of the DFT code.", "The remaining notes are on the crystal's structure and ground state.", "Against the structure on which the magnetic orders were first compared, the lowest one's relaxation strains the crystal by up to 1.7%."]}, "run_times": {"this_property": ["r²SCAN single point (26 atoms, 108 k-points, spin-polarised): 27 s on 8 vCPUs (Intel Xeon).", "NumPy and SciPy, dipolar sum over the spin density: 15 s on 8 vCPUs (Intel Xeon).", "r²SCAN single point with force-theorem magnetic anisotropy, continued from the converged state (26 atoms, 108 k-points, 864-point k-mesh for the non-self-consistent bands, spin-polarised): 8.1 min on 8 vCPUs (Intel Xeon).", "Together these used 71 vCPU-minutes."]}}